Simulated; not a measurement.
{"formula": "MnSeO4", "space_group": "Pmn2_1", "property": "refractive index and optical absorption", "method": {"name": "r²SCAN+U by independent particles, moved to HSE06's gap, without excitons, local fields, phonons or spin–orbit coupling", "program": "dft", "known_error": "We have no test on magnets, and in our tests on 54 other crystals with direct gaps over 1.2 eV, it missed the refractive index measured below the gap by 3% on average."}, "notes": ["In a magnet one shift for all transitions is crude, and those within an ion's own shell, which colour many such crystals, are missing.", "The onsets share the error of HSE06's gap. We have no test on such salts of divalent manganese, and in our tests on ten ionic halides without moments, to which it gave 4 to 6 eV, HSE06 was 1.1 to 2.6 eV narrower than the measured band gap.", "The remaining notes are on the crystal's structure and ground state.", "In our tests on oxides of divalent Mn or Ni, the gap in r²SCAN with a U was mostly too narrow, by up to 1.8 eV.", "r²SCAN+U can choose the wrong magnetic order, or give one to a crystal that really has none."], "values": {"refractive_index_at_long_wavelengths": 1.82, "electronic_permittivity": 3.31, "refractive_index_at_589_nm": 1.85, "refractive_index_at_589_nm_by_polarisation": {"along a": 1.81, "along b": 1.87, "along c": 1.87}, "birefringence_at_long_wavelengths": 0.059, "birefringence_at_589_nm": 0.062, "abbe_number": 40, "onset_of_direct_absorption_at_1_per_μm_eV": 4.41, "onset_above_band_gap_eV": 0.36, "onset_of_direct_absorption_at_10_per_μm_eV": 5.55, "direct_absorption_at_589_nm_per_μm": 0, "efficiency_of_an_ideal_solar_cell_0.5_μm_thick_by_direct_absorption_percent": 0.0}, "structure": {"cell": {"a": 6.27, "b": 4.963, "c": 4.887}, "sites": [["Mn", "2a", 0, 0.0766, 0], ["Se", "2a", 0, 0.6547, 0.4438], ["O", "2a", 0, 0.3407, 0.3493], ["O", "2a", 0, 0.6895, 0.7762], ["O", "4b", 0.2053, 0.8194, 0.3053]], "relaxed_in": "r²SCAN+U (U = 1.7 eV on Mn)", "starting_structure": "a calculated one from the Alexandria database"}, "ground_state": {"method": "r²SCAN+U", "program": "dft", "energy_above_hull_meV_per_atom": 82, "magnetic_order": "antiferromagnetic"}, "notes_on_the_results": {"notes": ["Every transition is moved up by 1.11 eV, which makes the least direct gap 4.21 eV, as in HSE06. The band gap in HSE06 is 4.05 eV, and without phonons nothing is absorbed between the two.", "The transition across r²SCAN+U's least direct gap is weak: its Kane energy 2|p|²/m is 0.18 eV, as a mean over polarisations (0.49 along a, 0.00 along b and 0.06 along c). The first transition at that point whose mean Kane energy is 1 eV or more lies 1.52 eV higher.", "Some polarisation reaches 1 per μm at 4.26 eV, and at 4.68 eV all of them do, a spread of 0.42 eV. By axis, it is first reached at 4.26 eV along a, 4.64 eV along b and 4.68 eV along c.", "Up to 11 eV, the mean ε₂, smoothed by 0.1 eV, has peaks of 1.6 at 5.8 eV, 2.8 at 7.6 eV, 3.5 at 8.8 eV and 3.2 at 9.7 eV.", "The remaining notes are on the crystal's structure and ground state.", "Another structure of this formula, a measured one (COD 1537317) in space group Pnma, lies 22 meV per atom below the crystal."]}, "run_times": {"this_property": ["HSE06 single point with band energies (24 atoms, 32 k-points, bands at 2 k-points, spin-polarised): 59 s on 16 vCPUs (AMD EPYC).", "r²SCAN+U single point with independent-particle optics (24 atoms, 120 k-points, 30-point k-mesh for the optics, 198 bands, k·p interpolation between the k-points, spin-polarised): 61 s on 16 vCPUs (AMD EPYC).", "r²SCAN+U single point with independent-particle optics (24 atoms, 120 k-points, 1 k-point for the optics, 57 empty bands, spin-polarised): 1.8 min on 16 vCPUs (Intel Xeon).", "Together these used 61 vCPU-minutes."]}}